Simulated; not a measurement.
{"molecule": "HfCl3(Me-amd)", "what": "The cross section and rate for the ionisation of trichloro(N,N'-dimethylacetamidinato)hafnium by electrons, with its polarisability, in the gas", "formula": "C4H9Cl3HfN2", "ligands": {"Me-amd": "N,N'-dimethylacetamidinato"}, "about": "Each species is calculated as one molecule in vacuum, in its lowest form found. Molecules are chosen to fill series, and some have never been made.", "series": ["The ions of MCl3(Me-amd), in the gas", "The ions of HfCl3X, in the gas"], "method": {"structure": "The lowest form found of the neutral, a singlet, from starts that the learned potential OrbMol-v2 proposed. It was relaxed in ωB97X-D3(BJ), in PySCF.", "cross_section": "The binary-encounter-Bethe (BEB) model of Kim and Rudd (Phys. Rev. A 50, 3954), a formula with no fitted constant, on the binding and kinetic energies of Hartree–Fock orbitals from PySCF 2.15.1. Those are in def2-TZVP. The level with the largest share (99%) of the orbital that ωB97X-D3(BJ)'s ion lacks is moved to ωB97M-V's vertical ionisation energy, as is any that lies above that, and the others keep Hartree–Fock's energies, which are often too deep. The rates depend strongly on those levels, so they're rougher than the peak. It's the total over all the ions that a collision gives, but leaves out excitation followed by autoionisation. Orbitals of like energies are listed together. Atoms beyond Ne have that basis uncontracted, and SBKJC core potentials, after Huo and Kim (Chem. Phys. Lett. 319, 576). Ionisation from those cores is left out.", "on_G₀W₀'s_levels": "The same sum, on ωB97X-D3(BJ)'s orbitals in that basis, with their binding energies from PySCF's G₀W₀ (density-fitted, by analytic continuation), and with no level moved. Each estimates a band of the photoelectron spectrum, without spin–orbit coupling, though beyond about 20 eV a real band often breaks up into satellites. Levels that DFT puts deeper than 40 eV only keep DFT's energies, and are marked so. A level's make-up is Löwdin's, in the free atoms' orbitals.", "dipole_and_polarisability": "ωB97M-V without its VV10 term, in PySCF, with all electrons in x2c-TZVPPall and diffuse functions. The polarisability is the electronic part alone, from the dipole in small static fields."}, "checks_against_measurements": ["On 1 measured peak cross section of a transition metal's compound, BEB on Hartree–Fock's levels is off by 0.30 Å² (2.0%), but that is too few to judge. BEB on G₀W₀'s levels is off by 9.7%.", "The rates, and the cross sections away from the peak, aren't checked.", "On 23 measured first photoelectron bands of transition metals' compounds (mostly closed shells), G₀W₀ is off by a mean of 0.25 eV (2.6%) and at most 0.7 eV, which passes the limit of 5% that was set beforehand. Their deeper levels aren't checked.", "On 16 measured polarisabilities (of hydrides, halides, three metallocenes and OsO4), ωB97M-V is off by a mean of 0.31 Å³ (3.6%), which passes the limit of 6% that was set beforehand, as do its trends. It had no case like this one, so this counts as unchecked."], "vertical_ionisation_energy_eV": {"ωB97M-V": 8.68, "PBE0-D3(BJ)": 8.51, "r²SCAN-D4": 8.38, "B2GP-PLYP-D3(BJ)": 8.74}, "Hartree–Fock_orbitals_[binding_eV,kinetic_eV,electrons]": [[9.9, 43.7, 2, "moved to the ionisation energy"], [11.8, 24.4, 4], [12.2, 23.5, 2], [12.2, 38.3, 2], [12.8, 23.3, 6], [13.4, 28.1, 4], [13.9, 31.3, 2], [14.0, 35.4, 2], [14.2, 25.1, 2], [15.6, 38.4, 2], [16.0, 32.7, 2], [16.2, 28.7, 4], [16.6, 26.9, 2], [18.1, 26.5, 2], [18.9, 35.0, 4], [20.3, 41.9, 2], [24.8, 41.8, 2], [27.0, 37.9, 2], [28.2, 35.3, 2], [28.4, 18.8, 2], [28.8, 15.7, 4], [32.3, 50.7, 2], [35.6, 49.6, 2], [46.3, 43.1, 6], [83.0, 33.2, 2], [307.4, 436.0, 8], [423.7, 601.8, 4]], "BEB_cross_section_Å²": {"10 eV": 0.201, "12 eV": 0.556, "15 eV": 3.02, "20 eV": 8.72, "30 eV": 17.1, "50 eV": 24.1, "70 eV": 25.8, "100 eV": 25.2, "200 eV": 20.0, "500 eV": 11.8, "1000 eV": 7.12}, "its_peak": {"eV": 76, "Å²": 25.8}, "BEB_rate_coefficient_for_Maxwellian_electrons_m³_per_s": {"kT = 2 eV": {"value": 5e-16, "with_the_methods'_highest_and_lowest_ionisation_energies": [4.9e-16, 5.6e-16]}, "kT = 3 eV": {"value": 4.4e-15, "with_the_methods'_highest_and_lowest_ionisation_energies": [4.3e-15, 4.6e-15]}, "kT = 5 eV": {"value": 3.1e-14, "with_the_methods'_highest_and_lowest_ionisation_energies": [3.1e-14, 3.1e-14]}, "kT = 10 eV": {"value": 1.7e-13, "with_the_methods'_highest_and_lowest_ionisation_energies": [1.7e-13, 1.7e-13]}}, "on_G₀W₀'s_levels": {"G₀W₀_levels_[binding_eV,kinetic_eV,electrons,make-up]": [[9.0, 45.5, 2, "79% N 2p"], [10.9, 25.8, 4, "92% Cl 3p"], [11.1, 40.5, 2, "36% N 2p, 34% Cl 3p"], [11.4, 23.9, 2, "94% Cl 3p"], [11.8, 24.7, 4, "82% Cl 3p"], [12.0, 22.6, 2, "80% Cl 3p"], [12.4, 27.8, 4, "69% Cl 3p"], [12.7, 34.4, 2, "27% Cl 3p, 22% N 2p"], [12.8, 31.7, 2, "37% C 2p, 24% N 2p"], [13.2, 24.8, 2, "73% Cl 3p"], [14.4, 37.8, 2, "48% C 2p, 25% N 2p"], [14.9, 34.9, 2, "52% C 2p, 30% H 1s"], [15.1, 29.2, 4, "57% C 2p, 31% H 1s"], [15.5, 27.5, 2, "53% C 2p, 30% H 1s"], [16.5, 27.1, 2, "54% C 2p, 23% N 2p"], [17.1, 35.1, 4, "47% C 2p, 26% N 2p"], [18.2, 42.6, 2, "35% C 2p"], [21.9, 43.3, 2, "32% C 2s, 29% H 1s"], [23.8, 20.1, 2, "73% Cl 3s"], [23.8, 38.9, 2, "39% C 2s, 24% H 1s"], [24.1, 15.8, 4, "88% Cl 3s"], [24.4, 35.3, 2, "39% C 2s, 20% H 1s"], [27.4, 51.3, 2, "44% N 2s, 25% C 2p"], [30.1, 50.3, 2, "40% N 2s, 33% C 2s"], [42.1, 43.0, 6, "97% Hf 5p", "DFT's"], [74.3, 33.7, 2, "98% Hf 5s", "DFT's"], [281.3, 435.5, 8, "99% C 1s", "DFT's"], [392.6, 601.3, 4, "100% N 1s", "DFT's"]], "BEB_cross_section_Å²": {"10 eV": 0.134, "12 eV": 0.846, "15 eV": 4.42, "20 eV": 11.2, "30 eV": 20.7, "50 eV": 28.2, "70 eV": 29.6, "100 eV": 28.6, "200 eV": 22.5, "500 eV": 13.1, "1000 eV": 7.88}, "its_peak": {"eV": 72, "Å²": 29.6}, "BEB_rate_coefficient_for_Maxwellian_electrons_m³_per_s": {"kT = 2 eV": 6.7e-16, "kT = 3 eV": 5.8e-15, "kT = 5 eV": 4e-14, "kT = 10 eV": 2.1e-13}, "agreement": "Its first level, at 9.01 eV, is 4% above ωB97M-V's vertical ionisation energy. Its peak is 15% above that on Hartree–Fock's levels, and its rate at kT = 3 eV is 34% above theirs."}, "in_ωB97M-V": {"dipole_moment_D": 7.08, "mean_polarisability_Å³": 21.6}, "atoms_in_ωB97X-D3(BJ)_Å": "Hf 0.000 0.000 0.000; Cl -0.071 1.479 1.830; Cl -0.084 -2.259 0.620; Cl -2.121 0.382 -0.999; C 3.393 0.081 0.653; N 2.193 0.144 -0.152; C 2.163 0.427 -1.441; C 3.356 0.704 -2.306; N 0.907 0.448 -1.906; C 0.576 0.734 -3.285; H 4.052 -0.749 0.346; H 3.105 -0.090 1.699; H 3.968 1.022 0.617; H 3.280 1.720 -2.724; H 4.297 0.613 -1.752; H 3.367 0.002 -3.154; H 0.933 1.731 -3.598; H 0.998 -0.018 -3.974; H -0.517 0.718 -3.391", "run_times": ["ωB97X-D3(BJ) relaxations of a neutral species, with its vibrations, and its single points in four functionals and with spin–orbit coupling, and its ions at that structure, its Hartree–Fock orbitals and its dipole in small fields, in PySCF (19 atoms): 1,411 s on 16 vCPUs (Intel Xeon).", "ωB97X-D3(BJ) single points of a neutral and its cation, with the neutral's Hartree–Fock orbitals and G0W0 levels, in PySCF (19 atoms): 255 s on 16 vCPUs (Intel Xeon)."]}